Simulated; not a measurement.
{"formula": "Li2CdGeS4", "space_group": "Pmn2_1", "property": "an insulator's band gap by Slater's half-occupation idea, a semilocal stand-in for GW", "method": {"name": "the DFT-1/2 method, starting from the crystal as relaxed in r²SCAN", "program": "VASP 6.6.1; Quantum ESPRESSO 7.5 for the free atoms' tabulated potentials", "run_in": "PBEsol-1/2", "in_general": "Ferreira, Marques and Teles's method (2008) adds to PBEsol the change in an atom's potential on losing half an electron, cut off to give the widest gap. It is self-consistent, without spin–orbit coupling. Against Tran and Blaha's measured gaps (2017), ours average 0.3 eV too wide for 32 semiconductors (at worst 1.0), and too narrow for five wide-gap oxides (0.5), seven wide-gap halides (1.0), and copper(I) oxide and halides (0.9). Quantum ESPRESSO's atomic code gives that change in the potential, and VASP the levels. Our own scripts trim the change, add it to the PAW data, choose the shells and radii, and find the band edges.", "caveats": ["Its base functional and its rule for d shells were kept here partly because the alternatives overshot measured gaps further, and this crystal may have been among those compared."]}, "values": {"band_gap_in_PBEsol-1/2_in_eV": 3.54, "excess_of_the_least_direct_gap_over_the_band_gap_in_PBEsol-1/2_in_eV": 0}, "structure": {"cell": {"a": 7.775, "b": 6.856, "c": 6.403}, "sites": [["Li", "4b", 0.2462, 0.1703, 0], ["Cd", "2a", 0, 0.3513, 0.4987], ["Ge", "2a", 0, 0.6738, 1.001], ["S", "2a", 0, 0.365, 0.8981], ["S", "2a", 0, 0.6926, 0.3473], ["S", "4b", 0.2289, 0.8319, 0.8797]], "relaxed_in": "r²SCAN", "starting_structure": "a measured one from the Crystallography Open Database"}, "notes_on_the_results": {"notes": ["Band gap in PBEsol-1/2, by VASP, on the structure that r²SCAN gave: 3.54 eV, direct, at Γ.", "In plain PBEsol, the valence top's projection on the atoms' orbitals is 92% S p. Half an electron was taken from S 3p.", "The radius was scanned on a coarser k-mesh, where plain PBEsol gives a gap of 2.24 eV. With S 3p's potential cut off at 1.57, 1.83 and 2.14 Å, the gap is 3.31, 3.53 and 3.39 eV, so 1.86 Å was taken, at the peak of a curve through those.", "With the correction, the projection is 90% S p at the valence top, and 29% Ge s, 27% S p, 22% S s and 17% Cd s at the conduction bottom.", "Band gap in r²SCAN itself, by our DFT code in the ground state: 2.83 eV, direct, at Γ."]}, "run_times": {"this_calculation": ["VASP, PBEsol-1/2 ground state and band-edge search, with the coarser runs that choose the correction (16 atoms, 36 k-points): 2.6 min on 16 vCPUs (AMD EPYC)."]}}